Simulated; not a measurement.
{"formula": "CsKCo2Cl8", "space_group": "P-1", "property": "effective masses", "method": {"name": "r²SCAN+U+rVV10 without spin–orbit coupling or phonons, as the bare bands' conductivity masses, averaged over each edge's carriers at 300 K", "program": "The DFT code and BoltzTraP2 26.3.1"}, "notes": ["A carrier's mass is the harmonic mean over directions.", "The distance to the next band is the least at one k-point, among the states within 0.1 eV of the edge.", "The moments are held in their order, which a real crystal may have lost at 300 K. Another order, even of nearly the same energy, can halve or double a heavy mass.", "Values are capped at 50 mₑ. A heavier mass is only rough, and the interpolation's noise can make it far too light.", "These masses can depend strongly on the U, and with the same U two codes differed by a quarter in one of our tests. Real carriers in such a crystal may hop as small polarons, which are left out.", "The remaining notes are on the crystal's structure and ground state.", "In our tests on five chlorides and bromides, the gap in r²SCAN with a U was up to 1.5 eV too narrow.", "r²SCAN+U+rVV10 can choose the wrong magnetic order, or give one to a crystal that really has none.", "With a U, an order of the d orbitals can distort a crystal far more than it really does."], "caution": "Some of these results are doubtful; see the notes after them.", "structure": {"cell": {"a": 6.569, "b": 6.634, "c": 10.027, "alpha": 89.94, "beta": 70.88, "gamma": 61.09}, "sites": [["Cs", "1a", 0, 0, 0], ["K", "1g", 0, 0.5, 0.5], ["Co", "2i", 0.4929, 0.2526, 0.7675], ["Cl", "2i", 0.1182, 0.8331, 0.3133], ["Cl", "2i", 0.2641, 0.5602, 0.6928], ["Cl", "2i", 0.3276, 0.3371, 0.0011], ["Cl", "2i", 0.4984, 0.9446, 0.6871]], "relaxed_in": "r²SCAN+U+rVV10 (U = 2.3 eV on Co)", "starting_structure": "a calculated one from the Alexandria database"}, "values": {"electron_mass_mₑ": 43, "electron_masses_by_direction_mₑ": {"at 2° from c": 24, "at 2° from b": 39, "normal to the bc plane": "over 50"}, "electron_density_of_states_mass_mₑ": 13, "effective_density_of_conduction_states_at_300_K_per_cm3": 1.2e+21, "distance_to_the_next_conduction_band_of_its_spin_eV": 0.0, "hole_mass_mₑ": 7.9, "hole_masses_by_direction_mₑ": {"at 10° from [011]": 3.4, "at 24° from b": 15, "at 4° from the normal to the bc plane": 49}, "hole_density_of_states_mass_mₑ": 8.6, "effective_density_of_valence_states_at_300_K_per_cm3": 6.3e+20, "distance_to_the_next_valence_band_of_its_spin_eV": 0.01}, "ground_state": {"method": "r²SCAN+U+rVV10", "program": "dft", "energy_above_hull_meV_per_atom": 82, "magnetic_order": "antiferromagnetic"}, "notes_on_the_results": {"notes": ["Electrons: 23.9 mₑ at 2° from c, 39.0 at 2° from b and 400 normal to the bc plane, with a harmonic mean of 42.9. Their density-of-states mass, with all bands and valleys, is 12.9 mₑ. At the edge's own wavevector, the next band of its spin lies 0.06 eV higher. Among the states within 0.1 eV of the edge, that vertical distance falls to zero.", "The gap of these bands, 1.50 eV, is well under HSE06's, 2.55, but HSE06 can overstate the gaps of such compounds, so either may be the nearer.", "The magnetic cell is twice as large as the crystal's primitive cell. That folds the bands, so the next band can be the same one, brought from another wavevector.", "The remaining notes are on the crystal's structure and ground state.", "The crystal's relaxation began in space group R-3 with 12 atoms in the primitive cell, and didn't keep that symmetry."], "on_the_method": {"known_error": "We have no test on magnets or on bands as narrow as its electrons' and holes', whose masses depend strongly on the functional and the U, and whose real carriers often hop as small polarons."}}, "run_times": {"this_property": ["r²SCAN+U+rVV10 single point with band energies, 6 runs (24 atoms, 54 k-points, spin-polarised): from 43 s (bands at 1 k-point) to 3.9 min (bands at 275 k-points) on 16 vCPUs (Intel Xeon), summing to 13 min.", "BoltzTraP2, band interpolation and Boltzmann transport (24 atoms, 30 bands, 507 irreducible k-points): 9 s on 4 vCPUs (AMD EPYC).", "Together these used 3.5 vCPU-hours."]}}